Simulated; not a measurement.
{"formula": "SrPt2GaSn", "space_group": "P2_1/m", "property": "Mössbauer parameters", "of": {"nucleus": "119Sn"}, "method": {"name": "r²SCAN", "program": "dft", "known_error": "In our tests its isomer shifts missed 27 measured ones by 0.12 mm/s on average, and its splittings were typically a quarter off, and too large for tin(II)."}, "notes": ["The parameters are for atoms at rest. Velocities are for the γ ray of 23.87 keV. The splitting has the sign of eQVzz, for the excited level's tabulated quadrupole moment Q of −132 mb (Stone, IAEA, INDC(NDS)-0833, 2021).", "The isomer shift is against CaSnO₃ or SnO₂, from the density at the nucleus by a straight line that is fitted to the measured shifts of 27 sites. How well it ranks similar crystals hasn't been tested.", "Spin–orbit coupling is left out, which can move the gradients at and beside Pt and Sn. In our tests it moved some heavy elements' by next to nothing, and Bi's in Bi₂Se₃ by over half."], "structure": {"cell": {"a": 4.683, "b": 4.583, "c": 10.118, "beta": 92.08}, "sites": [["Sr", "2e", 0.2349, 0.25, 0.256], ["Pt", "2e", 0.2711, 0.25, 0.6087], ["Pt", "2e", 0.8097, 0.25, 0.0031], ["Ga", "2e", 0.7619, 0.25, 0.5023], ["Sn", "2e", 0.2993, 0.25, 0.8726]], "relaxed_in": "r²SCAN", "starting_structure": "a calculated one from the Open Quantum Materials Database"}, "values": {"sites": {"Sn": {"isomer_shift_mm_per_s": 1.69, "quadrupole_splitting_mm_per_s": -0.35, "Vzz_1e21_V_per_m2": 4.21, "asymmetry": 0.19, "Vzz_axis": "at 46° to its shortest bond (to Pt)"}}}, "ground_state": {"method": "r²SCAN", "program": "dft", "energy_above_hull_meV_per_atom": 24, "magnetic_order": "none"}, "notes_on_the_results": {"notes": ["By Löwdin's projections, Sn's valence shell holds 1.37 s and 2.74 p electrons, of which the p orbital along the axis of Vzz holds 0.88 electrons, and the two across it 0.93 each on average. These counts move charge from anions to cations, so they compare only between sites with like neighbours, and to about 0.03 electron. In our tests an imbalance of under 0.2 electron followed the gradient poorly. In a few test crystals an s electron was worth about +3.6 mm/s of shift, and a p electron −0.4."]}, "run_times": {"this_property": ["r²SCAN single point with electric field gradients, 2 runs (10 atoms): 22 s (880 k-points) and 39 s (1,890 k-points) on 16 vCPUs (AMD EPYC).", "r²SCAN single point (10 atoms, 432 k-points): 19 s on 16 vCPUs (AMD EPYC).", "Together these used 21 vCPU-minutes."]}}